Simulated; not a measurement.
{"film": "organosilicate glass (SiCOH) with one methyl group to each Si", "guest": "Ge", "method": "Plane-wave PAW DFT in our DFT code, at Γ, in fixed periodic cells with one added atom of the guest. Many starts were proposed by a learned potential, and r²SCAN found every structure here, with a cutoff of 330 eV, coarse grids and a held total spin. Energies are single points at those structures, with a free spin and the program's search for lower electronic states, in r²SCAN, r²SCAN+rVV10 and PBEsol at 570 eV, and in HSE06 and DD-PBE0 at 510 eV. (The cutoffs are smooth, and the program's warnings quote their upper ends, 10% higher.) Another method may prefer another site, spin or path than r²SCAN's. DD-PBE0 is PBE0 with 1/ε∞ of exact exchange, here 0.47. A full shell with a wide gap was tested for a magnetic state only in r²SCAN. There is no spin–orbit coupling, and no thermal or zero-point term. A cell's highest filled and lowest empty Kohn–Sham levels are given where they lie at the guest, shifted for its images, which can put them outside the gap.", "cells": "The film is modelled by 5 periodic cells, with no surface, which were chosen from 12 for a low energy and a wide gap. Each was built from chosen groups, with no dangling bond, by Wooten, Winer and Weaire's bond switching on our own rough springs, at a chosen 1.3 g/cm³, so its chemistry is assumed, and a deposited film has more defects. The learned potential PET-MAD-S 1.6 then relaxed each, with or without a brief anneal, and kept whichever of 70 or more local disturbances lowered it, and r²SCAN+rVV10 relaxed it to zero stress. This record uses 3 of them.", "check_against_measurements": "We found no measured energy of solution or charge level to check these against. Ten ions' bonds in silica, two silicate glasses and As₂Se₃ were a mean of 3.7% from those in X-ray absorption, and mostly too long, which missed our mark of 3%. The measured ions have compensating charges nearby, which these lack, and six are in a glass of another composition.", "known_errors": "Cells scatter by a median 0.14 eV, and in 10 trials another seed's first search moved the stablest energy by a mean of 0.15 eV (each about 6% of a typical one), and at worst by 0.65 eV. In cells four times as large, 9 energies at charge +1 moved by a mean of 0.02 eV (about 1%), 16 at +2 by 0.10 eV (2%), and 10 at higher charges by 0.25 eV (5%), and at worst by 0.53 eV. About a tenth of charged sites have a potential that is centred away from the guest, and can be further off. VASP's r²SCAN, at the same structures, differed from 21 energies of solution by a mean of 0.04 eV (1.5%). A search twice as hard found a site over 0.1 eV lower for 16 of 81 charges, and ended that much higher for 3. Real films have rarer and deeper sites, and other defects, than a few small cells do, and their density may differ.", "film_alone": {"atoms_in_a_cell": {"Si": 22, "C": 22, "O": 33, "H": 66}, "density_g_per_cm3": 1.5, "r²SCAN_permittivity_at_Γ_as_a_median_of_three_cells": {"static": 3.07, "optical": 2.14}, "gap_at_Γ_eV": {"r²SCAN": 6.06, "r²SCAN+rVV10": 5.91, "PBEsol": 5.47, "HSE06": 6.88, "DD-PBE0": 9.55}}, "definitions": "An energy of solution is that of moving one atom from its own crystal (diamond-type Ge, relaxed in each semilocal method on a dense mesh), or from the vacuum, to the lowest site found in a cell. Any electrons go to or from the middle of that method's gap. A real contact sets another Fermi level, and each eV higher adds the charge × 1 eV, so a negative energy needn't mean that the metal dissolves. A charge is the whole cell's, and needn't be the guest's oxidation state. Its images are corrected by Kumagai and Oba's scheme. Charges from 0 to +2 were tried. A learned potential relaxed over 100 starts in a cell, in its voids and its bonds, and at each charge r²SCAN relaxed the lowest few and some others. The guest replaces no atom, so a slow reaction with the film could end lower. A charge has values only if r²SCAN leaves no loose electron, hole or spin in the film in at least half of the cells, though the film's own bonds may take up or give a pair of electrons. A level under 0 or over the gap lies in a band. Two of the film's atoms count as bonded up to 0.33 Å over their covalent radii's sum, unless both are Si, Ge, B or P and they share two or more N, O or C neighbours. A bond is listed as broken or made only if their distance also changes by over 0.5 Å, and a metal's contacts with metals, Si or Ge aren't listed.", "stablest_charge_at_mid-gap": {"r²SCAN": "0", "r²SCAN+rVV10": "0", "PBEsol": "0", "HSE06": "0", "DD-PBE0": "0"}, "its_mean_energy_of_solution_eV": {"from_its_crystal": {"r²SCAN": 1.96, "r²SCAN+rVV10": 1.89, "PBEsol": 1.93}, "from_the_free_atom": {"r²SCAN": -1.92, "r²SCAN+rVV10": -2.16, "PBEsol": -2.22, "HSE06": -1.68, "DD-PBE0": -1.7}}, "references'_moments_μB": {"the_free_atom": 2.0}, "mean_charge_levels_over_the_valence_edge_eV": {"r²SCAN": {"+2/0": 1.51}, "r²SCAN+rVV10": {"+2/0": 1.53}, "PBEsol": {"+2/0": 1.41}, "HSE06": {"+2/0": 2.19}, "DD-PBE0": {"+2/0": 3.71}}, "methods_agree_on": {"the_stablest_charge": true, "the_sign_from_its_crystal": true, "the_sign_from_the_free_atom": true}, "by_charge": {"0": {"mean_from_its_crystal_eV": {"r²SCAN": 1.96, "r²SCAN+rVV10": 1.89, "PBEsol": 1.93}, "mean_from_the_free_atom_eV": {"r²SCAN": -1.92, "r²SCAN+rVV10": -2.16, "PBEsol": -2.22, "HSE06": -1.68, "DD-PBE0": -1.7}, "r²SCAN_lowest_sites": {"cell 1": {"from_its_crystal_eV": 2.04, "film's_bonds_changed": {"broken": {"C–H": 2}}, "neighbours_Å": "H 1.52, H 1.54, C 2.02, C 2.02", "guest's_Bader_charge_e": 1.43, "cell's_moment_μB": 0, "atoms_within_3.6_Å_of_the_guest_xyz": "H 0.74 -0.01 -1.33; H 1.09 -0.05 1.09; C -0.89 1.80 0.23; C -1.01 -1.74 0.22; H -0.51 2.17 1.18; H -0.86 -2.02 1.26; H -1.97 1.64 0.37; H -2.07 -1.55 0.09; O -1.97 -0.01 -2.40; Si -0.47 -3.05 -1.01; Si -0.64 3.08 -1.13; O 1.16 -3.02 -1.09; H 3.20 1.23 -0.66; O 0.89 3.02 -1.65"}, "cell 2": {"from_its_crystal_eV": 2.38, "film's_bonds_changed": {"broken": {"C–H": 1}}, "neighbours_Å": "H 1.59, C 2.04, O 2.31", "guest's_Bader_charge_e": 0.85, "cell's_moment_μB": 0, "highest_filled_level": {"over_the_film's_valence_edge_eV": 1.83, "share_on_the_guest": 0.48}, "lowest_empty_level": {"over_the_film's_valence_edge_eV": 5.64, "share_on_the_guest": 0.44}, "atoms_within_3.6_Å_of_the_guest_xyz": "H -0.31 1.50 -0.43; C 1.64 0.53 1.09; O 1.73 0.01 -1.53; H -1.66 1.22 1.46; H 1.85 -0.20 1.86; H 1.57 1.52 1.52; Si 2.81 0.37 -0.30; H -1.48 -0.25 2.46; H 0.17 -2.84 -0.78; H -2.53 0.16 -1.84; C -2.04 0.68 2.34; H -1.31 1.02 -2.75; H -0.48 -1.18 -3.09"}, "cell 3": {"from_its_crystal_eV": 1.44, "film's_bonds_changed": {"broken": {"C–H": 2}}, "neighbours_Å": "H 1.53, H 1.53, C 1.96, C 1.97", "guest's_Bader_charge_e": 1.47, "cell's_moment_μB": 0, "atoms_within_3.6_Å_of_the_guest_xyz": "H -1.32 0.31 -0.71; H 0.78 -0.96 -0.90; C 1.03 1.65 0.28; C -0.40 -0.85 1.73; H 0.62 2.10 1.19; H 2.05 1.34 0.53; H -0.62 -0.04 2.43; H -1.32 -1.43 1.62; Si 0.92 -1.94 2.42; O 2.36 -1.34 1.94; Si 1.07 3.02 -0.95; H 3.16 -0.68 -0.95; H -2.80 1.91 -0.95"}}}, "+1": {"mean_from_its_crystal_eV": {"r²SCAN": 3.54, "r²SCAN+rVV10": 3.37, "PBEsol": 3.44}, "mean_from_the_free_atom_eV": {"r²SCAN": -0.34, "r²SCAN+rVV10": -0.69, "PBEsol": -0.71, "HSE06": -0.35, "DD-PBE0": -0.55}, "r²SCAN_lowest_sites": {"cell 1": {"from_its_crystal_eV": 3.53, "charge_correction_in_that_eV": 0.51, "film's_bonds_changed": "none", "neighbours_Å": "O 2.10, O 2.15", "guest's_Bader_charge_e": 0.76, "cell's_moment_μB": 1.0, "guest's_Hirshfeld_moment_μB": 0.75, "highest_filled_level": {"over_the_film's_valence_edge_eV": 1.49, "share_on_the_guest": 0.69}, "lowest_empty_level": {"over_the_film's_valence_edge_eV": 3.3, "share_on_the_guest": 0.59}, "atoms_within_3.6_Å_of_the_guest_xyz": "O 1.55 -1.11 -0.88; O 1.71 1.24 -0.36; Si 2.55 0.16 -1.33; H -2.15 -1.72 -0.84; H -0.65 -1.73 2.63; O 1.71 1.58 2.22; Si 2.09 2.36 0.86; H -0.14 2.58 -2.03; Si 1.52 -2.80 -0.95; H -1.83 2.08 -1.91; O 0.98 -3.19 0.51; H -1.67 -2.97 0.32; H -1.51 1.61 2.65; H -3.35 0.85 -0.64; H -0.53 -2.64 -2.26"}, "cell 2": {"from_its_crystal_eV": 3.66, "charge_correction_in_that_eV": 0.53, "film's_bonds_changed": "none", "neighbours_Å": "O 2.10, O 2.12", "guest's_Bader_charge_e": 0.76, "cell's_moment_μB": 1.0, "guest's_Hirshfeld_moment_μB": 0.76, "highest_filled_level": {"over_the_film's_valence_edge_eV": 1.35, "share_on_the_guest": 0.69}, "lowest_empty_level": {"over_the_film's_valence_edge_eV": 3.17, "share_on_the_guest": 0.58}, "atoms_within_3.6_Å_of_the_guest_xyz": "O -1.29 -1.64 -0.25; O -1.73 0.24 1.21; H 2.37 -1.59 -0.41; Si -2.44 -1.26 0.91; H 0.35 2.27 2.07; H 0.50 2.08 -2.59; Si -0.95 -3.10 -1.05; Si -1.95 1.43 2.41; H -2.69 0.32 -2.12; H -1.18 1.60 -2.84; C -0.23 1.89 2.92; H 0.30 1.03 3.34; H -3.06 1.59 -0.95"}, "cell 3": {"from_its_crystal_eV": 3.42, "charge_correction_in_that_eV": 0.5, "film's_bonds_changed": "none", "neighbours_Å": "O 2.08, O 2.09", "guest's_Bader_charge_e": 0.76, "cell's_moment_μB": 1.0, "guest's_Hirshfeld_moment_μB": 0.72, "highest_filled_level": {"over_the_film's_valence_edge_eV": 1.6, "share_on_the_guest": 0.68}, "lowest_empty_level": {"over_the_film's_valence_edge_eV": 3.57, "share_on_the_guest": 0.63}, "atoms_within_3.6_Å_of_the_guest_xyz": "O 1.04 1.81 -0.01; O 0.11 0.02 -2.09; H -2.19 -1.06 1.64; H -0.74 -1.00 2.66; H -2.64 -0.87 -1.06; O 2.60 0.43 -1.61; Si 1.66 -0.44 -2.61; Si -1.39 0.24 -2.84; Si 0.53 2.90 1.19; Si 2.45 1.91 -0.95; H 0.56 1.25 3.01; O -1.07 3.02 1.03; H 2.41 -1.77 1.57; C -1.83 -1.06 2.67; H 1.83 -2.56 -1.37; C -2.53 -1.01 -2.14; O -1.81 1.76 -2.52"}}}, "+2": {"mean_from_its_crystal_eV": {"r²SCAN": 4.99, "r²SCAN+rVV10": 4.74, "PBEsol": 4.57}, "mean_from_the_free_atom_eV": {"r²SCAN": 1.11, "r²SCAN+rVV10": 0.69, "PBEsol": 0.42, "HSE06": 0.82, "DD-PBE0": 0.42}, "r²SCAN_lowest_sites": {"cell 1": {"from_its_crystal_eV": 4.89, "charge_correction_in_that_eV": 2.06, "film's_bonds_changed": "none", "neighbours_Å": "O 2.03, O 2.05, O 2.07", "guest's_Bader_charge_e": 1.41, "cell's_moment_μB": 0, "lowest_empty_level": {"over_the_film's_valence_edge_eV": 2.51, "share_on_the_guest": 0.54}, "atoms_within_3.6_Å_of_the_guest_xyz": "O 1.21 1.49 0.66; O 0.99 -0.69 -1.65; O 1.01 -1.34 1.21; O 1.08 1.81 -1.85; O -0.03 -2.78 -0.66; Si 0.24 -2.85 0.94; Si 1.48 2.69 -0.54; Si 1.75 0.52 -2.60; Si 0.70 -2.34 -2.05; H -1.98 -2.03 1.46; Si 1.24 1.85 2.36; H -1.18 1.56 2.65; Si 2.19 -1.02 2.44; O 1.71 0.44 2.98; H -2.92 -1.19 -1.56"}, "cell 2": {"from_its_crystal_eV": 5.01, "charge_correction_in_that_eV": 1.65, "film's_bonds_changed": {"broken": {"Si–C": 1, "C–H": 1}, "made": {"Si–O": 1}}, "neighbours_Å": "H 1.52, C 1.91, C 1.92, O 2.02", "guest's_Bader_charge_e": 1.65, "cell's_moment_μB": 0, "lowest_empty_level": {"over_the_film's_valence_edge_eV": 3.71, "share_on_the_guest": 0.32}, "atoms_within_3.6_Å_of_the_guest_xyz": "H 0.02 1.10 1.05; C -1.62 -0.23 -0.99; C 0.75 -1.70 0.49; O 1.31 0.86 -1.27; H -0.10 -2.33 0.72; H -1.36 -0.88 -1.84; H -1.96 0.72 -1.39; H 1.29 -2.15 -0.35; H 1.42 -1.63 1.34; Si -3.04 -1.03 -0.04; Si 2.99 0.96 -0.79; Si 0.75 1.88 -2.55; H 2.88 0.10 1.53; O -0.46 2.74 -1.91; O -2.46 -2.31 0.80; C 3.44 -0.11 0.62"}, "cell 3": {"from_its_crystal_eV": 5.06, "charge_correction_in_that_eV": 2.1, "film's_bonds_changed": "none", "neighbours_Å": "O 2.10, O 2.10, O 2.20, O 2.21", "guest's_Bader_charge_e": 1.43, "cell's_moment_μB": 0, "lowest_empty_level": {"over_the_film's_valence_edge_eV": 2.3, "share_on_the_guest": 0.52}, "atoms_within_3.6_Å_of_the_guest_xyz": "O 0.22 -2.04 -0.44; O -0.51 -0.11 2.03; O -1.85 -0.83 -0.85; O 1.79 -0.16 1.28; Si 1.03 0.31 2.68; Si -1.27 -2.33 -1.23; H -2.56 1.65 0.67; H 0.64 0.15 -3.08; H -2.23 2.25 -0.97; C -2.94 1.70 -0.35; Si 3.20 -0.97 0.83; Si -3.29 0.04 -1.05; H 3.20 -0.09 -1.46; Si 1.59 -3.10 -0.55; O 1.05 1.90 2.78; Si -1.98 -0.14 2.93"}}}}, "doubts": ["Some of these results are doubtful; see the notes after them."], "notes_on_the_results": {"doubts": ["No lower charge than the stablest was tried."]}, "run_times": ["the guest's starting places, by geometry alone, 3 runs: 23 to 25 s each on 4 vCPUs (Intel Xeon).", "relaxations with a learned potential, and not DFT, 18 runs (144 atoms): 6 to 36 s each on one shared H100.", "relaxations at each charge, in r²SCAN at the searches' cutoff, in our DFT code, 3 runs (144 atoms): 1,710 to 1,982 s each on 8 vCPUs (AMD EPYC 9755).", "single points in r²SCAN, then r²SCAN+rVV10, then PBEsol, with the search for lower states, in our DFT code, 12 runs (143 to 144 atoms): 48 to 433 s each on 8 vCPUs (AMD EPYC, AMD EPYC 9755, Intel Xeon).", "single points in HSE06, then DD-PBE0, with the search for lower states, in our DFT code, 3 runs (143 atoms): 13 to 17 s each on one H200.", "relaxations at each charge, in r²SCAN at the searches' cutoff, in our DFT code, 2 runs (144 atoms): 158 to 295 s each on 4 vCPUs (AMD EPYC 9755, Intel Xeon).", "single points in HSE06, then DD-PBE0, with the search for lower states, in our DFT code, 9 runs (144 atoms): 15 to 62 s each on one H100.", "relaxations of the film with the guest taken out, in r²SCAN at the searches' cutoff, in our DFT code, 3 runs (143 atoms): 336 to 425 s each on 4 vCPUs (AMD EPYC 9755).", "single points in r²SCAN, with the search for lower states, in our DFT code, 2 runs (143 atoms): 42 to 43 s each on 8 vCPUs (AMD EPYC 9755).", "the free atom in r²SCAN, in our DFT code (1 atoms): 193 s on 8 vCPUs (AMD EPYC).", "the free atom in r²SCAN+rVV10, in our DFT code (1 atoms): 156 s on 8 vCPUs (AMD EPYC).", "the free atom in PBEsol, in our DFT code (1 atoms): 48 s on 8 vCPUs (AMD EPYC).", "the free atom in HSE06, in our DFT code (1 atoms): 116 s on 8 vCPUs (AMD EPYC).", "the free atom in DD-PBE0, in our DFT code (1 atoms): 111 s on 8 vCPUs (AMD EPYC).", "the guest's own crystal, relaxed in r²SCAN, in our DFT code (2 atoms): 9 s on 8 vCPUs (AMD EPYC).", "the guest's own crystal, relaxed in r²SCAN+rVV10, in our DFT code (2 atoms): 16 s on 8 vCPUs (AMD EPYC).", "the guest's own crystal, relaxed in PBEsol, in our DFT code (2 atoms): 8 s on 8 vCPUs (AMD EPYC)."]}